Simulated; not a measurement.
{"formula": "KTlAgCl6", "space_group": "C2", "property": "altermagnetism and spin splitting", "method": {"name": "r²SCAN+rVV10", "program": "dft", "known_error": "Its classing of a given order agreed with a second analysis for all 137 antiferromagnets in our tests, so it is as sure as the calculated order and structure."}, "notes": ["These values belong to the calculated collinear order, which may well not be the real one, and another order would have others.", "In the calculated order, spins are opposed in all of the Ag–Ag pairs at 6.57 Å and in none at 6.62 Å. The real crystal's pattern can be another.", "The values leave out spin–orbit coupling.", "The remaining notes are on the crystal's structure and ground state.", "Without a U, the gap in r²SCAN+rVV10 of a compound with moments on an open d shell can be several times too narrow.", "r²SCAN+rVV10 can choose the wrong magnetic order, or give one to a crystal that really has none."], "caution": "The crystal's structure or ground state is in some doubt; see the notes after the results.", "structure": {"cell": {"a": 7.087, "b": 11.071, "c": 6.623, "beta": 95.31}, "sites": [["K", "2a", 0, 0, 0], ["Tl", "2b", 0, 0.6651, 0.5], ["Ag", "2b", 0, 0.3176, 0.5], ["Cl", "4c", 0.1237, 0.48, 0.7292], ["Cl", "4c", 0.1803, 0.8001, 0.7527], ["Cl", "4c", 0.1881, 0.1645, 0.7015]], "relaxed_in": "r²SCAN+rVV10", "starting_structure": "a calculated one from the Alexandria database"}, "values": {"is_altermagnet": false, "largest_spin_moment_within_a_sphere_μB": 0.4}, "ground_state": {"method": "r²SCAN+rVV10", "program": "dft", "energy_above_hull_meV_per_atom": 34, "magnetic_order": "antiferromagnetic", "kind_of_order_is_decided_in_this_method": false}, "notes_on_the_results": {"notes": ["It isn't an altermagnet, since a translation takes one spin's atoms to the other's, which makes the two spins' bands the same at every k-point. None of the orders that were searched is one.", "The remaining notes are on the crystal's structure and ground state.", "The magnetic order is undecided, since the lowest states are too close to rank with confidence.", "The gap depends on the order: in r²SCAN+rVV10 and on the same k-points, another state, with a net moment of 1.0 μB per formula unit, has a gap that is 0.11 eV narrower."]}}